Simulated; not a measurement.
{"material": "amorphous Sr₀.₆Zn₀.₄O₁ on monolayer MoSe₂", "family": "amorphous insulators on monolayer channels", "design": {"channel": "MoSe2", "host": "Sr", "guest": "Zn", "share": 0.4, "nitrogen": 0}, "what": "one periodic stack of amorphous Sr₀.₆Zn₀.₄O₁ and monolayer MoSe₂, with two interfaces", "formula": "Mo12Sr40Zn27H8O71Se24", "method": "A stack is periodic, with one perfect trigonal prismatic sheet of 12 formula units between the two faces of a film of the insulator. The film was melted and quenched alone by the learned potential PET-MAD, with every mass set to 25 u, and four hydrogens on each face, which extra anions balance (two H₂O in an oxide). Restraints kept it within 21 Å, the anions apart, and each hydrogen on an anion near its face. That potential, with D3's dispersion, laid the sheet on the film and set the stack's height. Then r²SCAN+rVV10 relaxed its atoms for up to about eight steps at Γ, and r²SCAN at one other k-point lined up the sheet and the film's middle by the potentials at their atoms. The insulator's edges are medians over 6 cells of the glass alone, which PET-MAD quenched and r²SCAN relaxed. They are from PBE0 with 1/ε∞ of exact exchange, in one snapshot of PET-MAD's zero-point and 300 K vibrations. The sheet is cut from the 2H crystal, as r²SCAN+rVV10 relaxes that. Its edges are the free sheet's in HSE06, each moved as spin–orbit coupling moves r²SCAN's. The code is our DFT code, but for the crystal, the spin–orbit shifts and the glass's ε∞, which are VASP's.", "check_against_measurements": {"summary": "This method failed its check, against 20 barriers for holes by photoemission on MoS₂ and WS₂ of one or more layers. A change of insulator was 1.31 eV off (root mean square), where 0.5 was allowed and predicting no change gives 1.28. The values were 1.0 eV off, and the worst, one each of TiO₂ and ZnO, 2.5 eV. Three changes of channel on silica were 0.95 eV off, against 0.57. Six conduction edges by internal photoemission were from 0.4 eV too low to 1.4 eV too high. These figures are from before hydrogen was tethered to the anions in the melt. The channel's gap, which the barrier for electrons subtracts, is unchecked, as are the density, the permittivity and the bonds.", "properties": {}}, "caveats": ["The barriers rest on the dipoles of the film's faces, which the potential and the assumed amount of hydrogen set, and the standard errors leave that out. The potential feels no long-range field, and nothing keeps a film unpolarised. So a stack's barriers are for the film's middle, between faces whose own can differ by 2 eV. An insulator that is grown on a sheet may meet it quite differently, and its screening of the sheet's gap isn't included.", "A stack has a gap if r²SCAN gives it over 0.3 eV at its one k-point. The others are averaged in, and the mean is unsound if they are the majority.", "By our own rule, a cell is partly crystallised if its cations' strongest Bragg peak is over half a perfect crystal's. Glassy ones have 0.15 to 0.4 of it, and some lie between.", "The hybrid's gaps of these glasses can miss those of real films by about 2 eV either way. Silica's is 9.9 eV against a measured 8.9 (Afanas'ev and Stesmans, 2000).", "The quick quench leaves defects in some films, such as molecules of water, or silicon with under four anions."], "this_stack": {"electron_barrier_ev": null, "hole_barrier_ev": null, "r2scan_gap_at_one_k_point_ev": 0.294}, "mean_of_all_stacks": {"electron_barrier_ev": null, "hole_barrier_ev": null, "percent_with_a_gap": 25.0}, "partly_crystallised": false, "strongest_bragg_peak_of_the_cations": 0.151, "closest_pair_across_without_hydrogen": {"atoms": "Se–O", "angstrom": 3.07}, "hydrogens_on_no_anion": 0, "oxygens_with_two_or_more_hydrogens": 0, "quench_ps": 15.6, "structure_from_learned_potential": {"lattice_angstrom": [[11.46, 0.0, 0.0], [-5.73, 9.924, 0.0], [0.0, 0.0, 26.955]], "sites_fractional": [["Mo", 0.1984, 0.6661, 0.06], ["Se", 0.8668, 0.3345, 0.9997], ["Se", 0.8656, 0.3334, 0.1217], ["Mo", 0.3682, 0.0025, 0.0603], ["Se", 0.0325, 0.6661, 0.9983], ["Se", 0.0335, 0.668, 0.1221], ["Mo", 0.2, 0.1677, 0.0605], ["Se", 0.8662, 0.832, 0.9984], ["Se", 0.8662, 0.8336, 0.1209], ["Mo", 0.3673, 0.5012, 0.0605], ["Se", 0.0334, 0.1696, 0.0001], ["Se", 0.0306, 0.1656, 0.121], ["Mo", 0.534, 0.8314, 0.0588], ["Se", 0.2001, 0.5002, 0.999], ["Se", 0.2008, 0.5013, 0.1218], ["Mo", 0.5339, 0.3333, 0.0612], ["Se", 0.2013, 0.0002, 0.9995], ["Se", 0.1999, 0.0009, 0.1211], ["Mo", 0.6984, 0.6661, 0.0602], ["Se", 0.3679, 0.3332, 0.9997], ["Se", 0.366, 0.3339, 0.1221], ["Mo", 0.8649, 0.9991, 0.0594], ["Se", 0.5325, 0.6642, 0.9978], ["Se", 0.5334, 0.6677, 0.1216], ["Mo", 0.699, 0.1656, 0.0602], ["Se", 0.3657, 0.8336, 0.9987], ["Se", 0.3692, 0.8351, 0.1191], ["Mo", 0.8673, 0.5017, 0.0608], ["Se", 0.5338, 0.1682, 0.999], ["Se", 0.5343, 0.1668, 0.1224], ["Mo", 0.0333, 0.8326, 0.06], ["Se", 0.6993, 0.4994, 0.9997], ["Se", 0.7002, 0.5013, 0.1224], ["Mo", 0.0338, 0.3358, 0.0608], ["Se", 0.6994, 0.0004, 0.9973], ["Se", 0.6981, 0.9962, 0.1204], ["Sr", 0.8777, 0.1925, 0.5449], ["Sr", 0.2934, 0.7191, 0.2261], ["O", 0.4116, 0.8381, 0.3618], ["O", 0.1225, 0.0149, 0.3173], ["O", 0.5997, 0.4094, 0.4789], ["O", 0.245, 0.8635, 0.7012], ["O", 0.8969, 0.5939, 0.6894], ["Sr", 0.9841, 0.9636, 0.4587], ["O", 0.9689, 0.4219, 0.5712], ["O", 0.5314, 0.9225, 0.7742], ["O", 0.335, 0.4287, 0.4464], ["O", 0.974, 0.7204, 0.2803], ["O", 0.1053, 0.2632, 0.7924], ["O", 0.928, 0.8569, 0.6188], ["Zn", 0.2262, 0.6766, 0.3488], ["Zn", 0.4279, 0.5204, 0.3153], ["O", 0.2603, 0.3658, 0.8851], ["Sr", 0.2993, 0.9009, 0.7905], ["Sr", 0.5144, 0.3206, 0.6025], ["O", 0.7145, 0.1001, 0.3581], ["O", 0.071, 0.0453, 0.8998], ["Sr", 0.7352, 0.6634, 0.3006], ["Sr", 0.2861, 0.9242, 0.45], ["Zn", 0.8641, 0.5863, 0.7944], ["O", 0.0975, 0.1917, 0.2394], ["Zn", 0.6077, 0.3781, 0.2956], ["O", 0.9549, 0.36, 0.7098], ["O", 0.7837, 0.383, 0.2839], ["Zn", 0.9349, 0.5468, 0.2696], ["O", 0.5088, 0.9289, 0.469], ["Zn", 0.6646, 0.9226, 0.4955], ["O", 0.7238, 0.5334, 0.602], ["O", 0.275, 0.5976, 0.6101], ["Sr", 0.351, 0.2068, 0.7136], ["O", 0.2492, 0.0789, 0.6262], ["Sr", 0.7425, 0.3756, 0.8882], ["O", 0.4752, 0.1932, 0.2836], ["Zn", 0.5455, 0.5351, 0.8666], ["Sr", 0.8141, 0.3874, 0.3797], ["O", 0.8948, 0.5627, 0.4401], ["O", 0.3527, 0.3836, 0.6508], ["Zn", 0.0251, 0.821, 0.3443], ["Sr", 0.8026, 0.3486, 0.6474], ["O", 0.2331, 0.825, 0.8764], ["Sr", 0.646, 0.9684, 0.8535], ["Zn", 0.553, 0.9999, 0.3971], ["O", 0.4361, 0.1481, 0.7905], ["Sr", 0.2082, 0.3661, 0.5784], ["O", 0.5275, 0.657, 0.5081], ["O", 0.4058, 0.9222, 0.5993], ["Zn", 0.4764, 0.4685, 0.4967], ["Zn", 0.0101, 0.8233, 0.5536], ["Sr", 0.014, 0.8352, 0.723], ["Sr", 0.5952, 0.1902, 0.4836], ["Zn", 0.4996, 0.784, 0.3118], ["Zn", 0.8983, 0.6677, 0.6277], ["O", 0.2614, 0.9138, 0.2369], ["O", 0.7915, 0.2054, 0.8594], ["O", 0.8827, 0.8172, 0.3792], ["Sr", 0.003, 0.2104, 0.8766], ["Sr", 0.6912, 0.7211, 0.5746], ["O", 0.0656, 0.5113, 0.2346], ["Sr", 0.8266, 0.495, 0.5229], ["O", 0.0125, 0.1753, 0.6163], ["Zn", 0.152, 0.1601, 0.3623], ["O", 0.5363, 0.8848, 0.251], ["Sr", 0.7992, 0.9771, 0.6542], ["Sr", 0.1133, 0.6069, 0.7025], ["Sr", 0.283, 0.173, 0.8503], ["Zn", 0.2482, 0.9036, 0.6308], ["Zn", 0.7091, 0.9292, 0.2269], ["Zn", 0.5913, 0.0564, 0.6006], ["Sr", 0.8397, 0.9745, 0.3398], ["Sr", 0.4509, 0.841, 0.6841], ["O", 0.6625, 0.2283, 0.5686], ["O", 0.6614, 0.0702, 0.6672], ["O", 0.1598, 0.954, 0.5157], ["O", 0.1572, 0.794, 0.3782], ["Sr", 0.9457, 0.3755, 0.7952], ["Sr", 0.0992, 0.3674, 0.3039], ["O", 0.2175, 0.1145, 0.4227], ["O", 0.7744, 0.9564, 0.4409], ["O", 0.2236, 0.6601, 0.467], ["Zn", 0.0789, 0.6491, 0.8598], ["O", 0.4725, 0.1145, 0.4047], ["O", 0.0086, 0.0458, 0.7063], ["Sr", 0.6517, 0.1403, 0.2769], ["Zn", 0.0743, 0.6394, 0.4266], ["O", 0.0672, 0.213, 0.5005], ["Sr", 0.7362, 0.6377, 0.4316], ["Sr", 0.0987, 0.3966, 0.4441], ["O", 0.12, 0.9819, 0.7963], ["Zn", 0.5507, 0.3447, 0.8004], ["Sr", 0.6594, 0.5284, 0.7057], ["Sr", 0.042, 0.932, 0.2363], ["Zn", 0.4062, 0.5618, 0.6716], ["O", 0.0865, 0.7353, 0.5976], ["Sr", 0.1133, 0.2968, 0.6988], ["O", 0.5279, 0.4815, 0.2643], ["O", 0.3479, 0.2847, 0.5359], ["Sr", 0.4467, 0.3137, 0.3964], ["O", 0.2908, 0.3353, 0.3313], ["O", 0.7383, 0.3935, 0.7915], ["Zn", 0.2319, 0.2402, 0.4731], ["Zn", 0.0078, 0.0666, 0.779], ["O", 0.0621, 0.6448, 0.7861], ["O", 0.4588, 0.4249, 0.768], ["O", 0.5637, 0.686, 0.3507], ["Sr", 0.6407, 0.7726, 0.7692], ["O", 0.5407, 0.6821, 0.8491], ["Zn", 0.0675, 0.0477, 0.6346], ["O", 0.5943, 0.72, 0.6726], ["Sr", 0.4341, 0.6803, 0.4271], ["O", 0.3099, 0.6092, 0.2985], ["Sr", 0.9307, 0.8371, 0.8532], ["O", 0.5751, 0.291, 0.6854], ["O", 0.8406, 0.9769, 0.8183], ["O", 0.1021, 0.4878, 0.8663], ["Sr", 0.6342, 0.1624, 0.7461], ["O", 0.8577, 0.7482, 0.5116], ["O", 0.896, 0.6084, 0.8709], ["O", 0.535, 0.3744, 0.8744], ["O", 0.0047, 0.1973, 0.3772], ["O", 0.6833, 0.9477, 0.5651], ["O", 0.8256, 0.1311, 0.227], ["O", 0.8075, 0.7078, 0.7724], ["Zn", 0.8362, 0.1395, 0.4178], ["O", 0.8286, 0.2681, 0.4605], ["O", 0.6598, 0.4678, 0.3604], ["Zn", 0.1123, 0.5843, 0.5887], ["O", 0.8155, 0.8723, 0.2563], ["O", 0.0721, 0.507, 0.3688], ["Sr", 0.3246, 0.9967, 0.3282], ["O", 0.3108, 0.5914, 0.7243], ["Zn", 0.2485, 0.1014, 0.5557], ["Sr", 0.389, 0.7595, 0.5418], ["Sr", 0.3314, 0.2668, 0.25], ["Sr", 0.3089, 0.4995, 0.8049], ["H", 0.0072, 0.167, 0.2287], ["H", 0.3414, 0.9866, 0.2222], ["H", 0.0148, 0.4539, 0.2074], ["H", 0.8388, 0.1781, 0.1962], ["H", 0.3054, 0.3893, 0.9166], ["H", 0.1642, 0.4933, 0.8916], ["H", 0.0864, 0.0402, 0.9345], ["H", 0.2547, 0.8303, 0.911]]}, "structure_after_r2scan": {"lattice_angstrom": [[11.46, 0.0, 0.0], [-5.73, 9.924, 0.0], [0.0, 0.0, 26.955]], "sites_fractional": [["Mo", 0.2295, 0.6924, 0.0581], ["Se", 0.8968, 0.3595, 0.9964], ["Se", 0.8957, 0.3578, 0.1194], ["Mo", 0.3985, 0.0271, 0.0583], ["Se", 0.0627, 0.6915, 0.996], ["Se", 0.0634, 0.6928, 0.1203], ["Mo", 0.2296, 0.1932, 0.058], ["Se", 0.8958, 0.8564, 0.9962], ["Se", 0.8969, 0.8595, 0.1192], ["Mo", 0.3978, 0.526, 0.0583], ["Se", 0.0645, 0.195, 0.9964], ["Se", 0.0618, 0.1921, 0.1193], ["Mo", 0.5638, 0.8565, 0.0569], ["Se", 0.2312, 0.5266, 0.9963], ["Se", 0.2309, 0.5257, 0.1199], ["Mo", 0.5643, 0.3587, 0.059], ["Se", 0.2323, 0.0262, 0.9972], ["Se", 0.2305, 0.0271, 0.1198], ["Mo", 0.729, 0.691, 0.0584], ["Se", 0.3987, 0.3592, 0.9968], ["Se", 0.3965, 0.3588, 0.1203], ["Mo", 0.8974, 0.0257, 0.057], ["Se", 0.5633, 0.6896, 0.9954], ["Se", 0.5636, 0.6924, 0.1202], ["Mo", 0.7294, 0.1909, 0.0577], ["Se", 0.3967, 0.8591, 0.9963], ["Se", 0.3998, 0.8602, 0.1187], ["Mo", 0.8968, 0.5264, 0.0585], ["Se", 0.5639, 0.1931, 0.9963], ["Se", 0.5648, 0.1919, 0.1205], ["Mo", 0.064, 0.8584, 0.058], ["Se", 0.7297, 0.5253, 0.9967], ["Se", 0.7304, 0.5259, 0.1208], ["Mo", 0.0639, 0.3599, 0.0581], ["Se", 0.7302, 0.0251, 0.995], ["Se", 0.7289, 0.0217, 0.1182], ["Sr", 0.8679, 0.1837, 0.5454], ["Sr", 0.2852, 0.7216, 0.226], ["O", 0.4071, 0.8371, 0.3585], ["O", 0.1176, 0.0125, 0.3176], ["O", 0.5925, 0.4048, 0.4785], ["O", 0.2329, 0.8632, 0.7031], ["O", 0.8826, 0.5876, 0.6926], ["Sr", 0.9798, 0.9595, 0.46], ["O", 0.9589, 0.4137, 0.5732], ["O", 0.5146, 0.9155, 0.7752], ["O", 0.3293, 0.4263, 0.446], ["O", 0.9737, 0.7166, 0.2798], ["O", 0.0988, 0.2552, 0.7955], ["O", 0.9183, 0.8485, 0.6204], ["Zn", 0.2197, 0.6733, 0.3474], ["Zn", 0.4245, 0.5165, 0.314], ["O", 0.2417, 0.3688, 0.8905], ["Sr", 0.2837, 0.8965, 0.793], ["Sr", 0.5079, 0.3166, 0.6024], ["O", 0.7094, 0.0963, 0.3586], ["O", 0.0623, 0.0415, 0.9026], ["Sr", 0.7326, 0.6577, 0.3009], ["Sr", 0.2799, 0.9169, 0.451], ["Zn", 0.8582, 0.5806, 0.7961], ["O", 0.0997, 0.1877, 0.2321], ["Zn", 0.6033, 0.3697, 0.2948], ["O", 0.9436, 0.3531, 0.7114], ["O", 0.7816, 0.376, 0.2833], ["Zn", 0.9332, 0.5414, 0.271], ["O", 0.5033, 0.9215, 0.4681], ["Zn", 0.6559, 0.9061, 0.4951], ["O", 0.7154, 0.5257, 0.603], ["O", 0.2709, 0.5866, 0.6096], ["Sr", 0.3316, 0.1772, 0.7077], ["O", 0.2372, 0.0679, 0.6245], ["Sr", 0.7304, 0.372, 0.8882], ["O", 0.4719, 0.185, 0.2798], ["Zn", 0.5366, 0.5318, 0.8573], ["Sr", 0.8073, 0.3793, 0.3797], ["O", 0.888, 0.5538, 0.4401], ["O", 0.3392, 0.3702, 0.6556], ["Zn", 0.0218, 0.8183, 0.3446], ["Sr", 0.7916, 0.3407, 0.6483], ["O", 0.2496, 0.7897, 0.8755], ["Sr", 0.6218, 0.9517, 0.855], ["Zn", 0.5472, 0.9948, 0.3972], ["O", 0.4169, 0.1477, 0.7885], ["Sr", 0.1965, 0.3534, 0.5801], ["O", 0.5307, 0.6616, 0.5051], ["O", 0.3945, 0.9087, 0.6017], ["Zn", 0.4711, 0.4679, 0.4964], ["Zn", 0.0038, 0.8154, 0.5553], ["Sr", 0.9991, 0.8288, 0.7237], ["Sr", 0.5904, 0.185, 0.4841], ["Zn", 0.4922, 0.7788, 0.3093], ["Zn", 0.888, 0.6589, 0.6297], ["O", 0.2627, 0.9204, 0.2355], ["O", 0.7699, 0.1925, 0.8649], ["O", 0.877, 0.8092, 0.3793], ["Sr", 0.9791, 0.1934, 0.8784], ["Sr", 0.6866, 0.7155, 0.5748], ["O", 0.0617, 0.5079, 0.232], ["Sr", 0.8214, 0.4909, 0.5238], ["O", 0.9999, 0.1668, 0.6175], ["Zn", 0.1462, 0.1571, 0.3632], ["O", 0.5318, 0.8798, 0.2473], ["Sr", 0.7869, 0.97, 0.6548], ["Sr", 0.099, 0.6004, 0.7039], ["Sr", 0.2611, 0.1861, 0.8427], ["Zn", 0.2348, 0.8923, 0.631], ["Zn", 0.7069, 0.9238, 0.2286], ["Zn", 0.5793, 0.0475, 0.6014], ["Sr", 0.8289, 0.9649, 0.3427], ["Sr", 0.4384, 0.8338, 0.6863], ["O", 0.6514, 0.2207, 0.5698], ["O", 0.649, 0.0636, 0.6688], ["O", 0.1529, 0.945, 0.5164], ["O", 0.1533, 0.7902, 0.3781], ["Sr", 0.9299, 0.3614, 0.7965], ["Sr", 0.0947, 0.363, 0.3034], ["O", 0.2121, 0.1115, 0.4233], ["O", 0.7696, 0.9497, 0.4401], ["O", 0.2191, 0.6566, 0.4663], ["Zn", 0.0707, 0.634, 0.8631], ["O", 0.4674, 0.111, 0.4049], ["O", 0.9989, 0.04, 0.7072], ["Sr", 0.6492, 0.1338, 0.2774], ["Zn", 0.0679, 0.6341, 0.4262], ["O", 0.0609, 0.2077, 0.5014], ["Sr", 0.7324, 0.6319, 0.4325], ["Sr", 0.0912, 0.3913, 0.4443], ["O", 0.1031, 0.9695, 0.7985], ["Zn", 0.5395, 0.3377, 0.8024], ["Sr", 0.6462, 0.5213, 0.7079], ["Sr", 0.0415, 0.9303, 0.2373], ["Zn", 0.3918, 0.5538, 0.6712], ["O", 0.0757, 0.7233, 0.5997], ["Sr", 0.104, 0.2905, 0.701], ["O", 0.5259, 0.4766, 0.2632], ["O", 0.342, 0.2829, 0.5367], ["Sr", 0.4424, 0.3115, 0.3978], ["O", 0.2868, 0.3305, 0.3295], ["O", 0.7278, 0.3864, 0.7945], ["Zn", 0.2268, 0.2386, 0.4734], ["Zn", 0.9914, 0.0572, 0.7796], ["O", 0.0517, 0.626, 0.7892], ["O", 0.4722, 0.4582, 0.783], ["O", 0.5597, 0.6836, 0.3481], ["Sr", 0.627, 0.7619, 0.7704], ["O", 0.5347, 0.6898, 0.8531], ["Zn", 0.0563, 0.0396, 0.6342], ["O", 0.5819, 0.712, 0.6749], ["Sr", 0.4284, 0.6778, 0.4253], ["O", 0.3045, 0.606, 0.2965], ["Sr", 0.9131, 0.8303, 0.8547], ["O", 0.5628, 0.2852, 0.6868], ["O", 0.8281, 0.9743, 0.8213], ["O", 0.0732, 0.4611, 0.8726], ["Sr", 0.6185, 0.1546, 0.7468], ["O", 0.8522, 0.7403, 0.5124], ["O", 0.8936, 0.608, 0.8744], ["O", 0.5204, 0.3694, 0.8767], ["O", 0.9981, 0.193, 0.3768], ["O", 0.6744, 0.9394, 0.5654], ["O", 0.8285, 0.1274, 0.2281], ["O", 0.7981, 0.7014, 0.7762], ["Zn", 0.8293, 0.1337, 0.4192], ["O", 0.8238, 0.264, 0.4612], ["O", 0.6539, 0.4616, 0.3592], ["Zn", 0.1073, 0.575, 0.5893], ["O", 0.815, 0.8696, 0.2572], ["O", 0.0664, 0.5023, 0.3671], ["Sr", 0.3207, 0.998, 0.3304], ["O", 0.2959, 0.5823, 0.7251], ["Zn", 0.2421, 0.0977, 0.554], ["Sr", 0.3843, 0.7527, 0.5422], ["Sr", 0.3294, 0.2634, 0.2489], ["Sr", 0.2931, 0.5136, 0.8091], ["H", 0.0059, 0.1615, 0.2262], ["H", 0.3479, 0.0014, 0.2293], ["H", 0.0044, 0.4413, 0.208], ["H", 0.8371, 0.1796, 0.1989], ["H", 0.3143, 0.3932, 0.9136], ["H", 0.1449, 0.4608, 0.892], ["H", 0.1107, 0.0279, 0.929], ["H", 0.2779, 0.7889, 0.9089]]}, "definitions": "The barrier for holes is the channel's valence edge less the insulator's, and that for electrons is the insulator's conduction edge less the channel's. By our own rule, the glass's valence edge passes over one filled level for every 20 anions, which in oxides usually puts it 0.2 to 0.7 eV under the highest, and with nitrogen can put it further. Its conduction edge passes over up to as many empty levels that are spread over fewer than ten atoms.", "notes_on_the_results": {"why_null": "Most of this design's stacks have no gap, so charge can cross their interfaces and pin the line-up. The mean barriers are left null, as are those of each stack with no gap."}, "run_times": ["r²SCAN and HSE06 on the channel in our DFT code, 2 runs (3 to 12 atoms): 10 to 58 s each on 16 vCPUs (AMD EPYC).", "melt, quench and vibrations of the glass with PET-MAD, 6 runs (114 atoms): 1,550 to 1,658 s each on 4 vCPUs (AMD EPYC).", "r²SCAN relaxation of the glass in our DFT code, 6 runs (114 atoms): 339 to 932 s each on 16 vCPUs (AMD EPYC).", "levels of the glass in our DFT code, once with HSE06 and twice with dielectric-dependent PBE0, 6 runs (114 atoms): 404 to 827 s each on 16 vCPUs (AMD EPYC, Intel Xeon).", "melt and quench of the film with PET-MAD, 16 runs (146 atoms): 1,194 to 2,770 s each on 4 vCPUs (AMD EPYC, Intel Xeon).", "relaxation of the sheet on the film with PET-MAD and D3, 16 runs (182 atoms): 185 to 622 s each on 4 vCPUs (AMD EPYC, Intel Xeon).", "r²SCAN+rVV10 relaxation of the stack in our DFT code, 16 runs (182 atoms): 108 to 421 s each on 16 vCPUs (AMD EPYC, Intel Xeon)."]}